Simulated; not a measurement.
{"formula": "TlPaI6", "space_group": "C2/m", "property": "electric field gradients and quadrupole couplings", "method": {"name": "r²SCAN+rVV10", "program": "dft", "known_error": "In our tests on 74 crystals, 83 quadrupole couplings of various elements lay typically 10% from the measured ones, and within 25% four times in five, though small ones can be far off."}, "notes": ["The gradients are for atoms at rest. Vzz is the tensor's principal value of largest size. A coupling is the size of eQVzz/h, for the isotope's tabulated quadrupole moment Q (Stone, IAEA, INDC(NDS)-0833, 2021). A site's number counts its element's sites in the structure's order. The gradients are calculated with harder PAW data than usual, which can change the gradients at elements other than Pa by about a tenth.", "Spin–orbit coupling is left out, which can move the gradients at and beside Tl, Pa and I. In our tests it moved some heavy elements' by next to nothing, and Bi's in Bi₂Se₃ by over half.", "The remaining notes are on the crystal's structure and ground state.", "Few compounds of Pa have been made, so a missing competing phase is likelier than usual.", "Where empty 5f levels set the gap, that in r²SCAN+rVV10 can be far narrower than a hybrid functional's, and we haven't tested it against measurement.", "With spin–orbit coupling a gap in r²SCAN+rVV10 is usually too narrow, so it needn't be nearer the real one than the gap without."], "caution": "Some of these results are doubtful; see the notes after them.", "values": {"sites": {"Tl": {"Vzz_1e21_V_per_m2": -6.34, "asymmetry": 0.85}, "Pa": {"Vzz_1e21_V_per_m2": 1.39, "asymmetry": 0.14, "Vzz_axis": "at 16° to its shortest bond (to I)"}, "I1": {"Vzz_1e21_V_per_m2": 20.1, "asymmetry": 0.04, "isotope": "127I", "quadrupole_coupling_size_MHz": 334, "highest_NQR_line_MHz": 100}, "I2": {"Vzz_1e21_V_per_m2": -12.9, "asymmetry": 0.75, "isotope": "127I", "quadrupole_coupling_size_MHz": 214, "highest_NQR_line_MHz": 59.1}}}, "structure": {"cell": {"a": 8.142, "b": 12.354, "c": 7.605, "beta": 106.33}, "sites": [["Tl", "2a", 0, 0, 0], ["Pa", "2d", 0, 0.5, 0.5], ["I", "4i", 0.2391, 0, 0.6973], ["I", "8j", 0.1906, 0.3299, 0.7459]], "relaxed_in": "r²SCAN+rVV10", "starting_structure": "a calculated one from the Alexandria database"}, "ground_state": {"method": "r²SCAN+rVV10", "program": "dft", "energy_above_hull_meV_per_atom": 0, "magnetic_order": "none"}, "notes_on_the_results": {"notes": ["Where the asymmetry is near 1, Vzz's sign and axis say little."]}, "run_times": {"this_property": ["r²SCAN+rVV10 single point with electric field gradients (8 atoms, 5×5×5 k-mesh, 800 eV cutoff): 80 s on 16 vCPUs (Intel Xeon)."]}}